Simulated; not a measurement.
{"formula": "La2PdGe", "space_group": "P2_1/m", "property": "optical response and colour of a metal", "method": {"name": "r²SCAN", "program": "dft", "known_error": "In our tests on 21 metals, its reflectance near 633 nm missed the measured one by 4 percentage points in the median, but by 19 to 28 in copper, TiN and AuAl₂, and in an earlier test by 38 in VN."}, "notes": ["The spectrum is that of independent particles, without local fields or spin–orbit coupling. The free electrons' damping isn't calculated, but taken as 0.1 eV. The transitions between bands are smeared by 0.1 eV, and their lifetimes, which would smooth peaks and dips, are left out.", "A reflectance is a flat surface's at normal incidence, and the colour is that of its mirror reflection in daylight. They and ε are means over polarisations. The film is free-standing and has that mean ε, and the sunlight is AM1.5G. The sphere is far smaller than the wavelength, and a value for a range is a mean over photon energy.", "r²SCAN misplaces the f levels of La, so the transitions from or to them are unreliable.", "The lowest plasmon is taken as the first energy at which ε₁ rises through zero with an ε₂ under 2, or under 5 if that zero is sharp. The strongest peak of energy loss can lie far higher. Over 8 eV ε₁ often grazes zero, so the plasmon can be many eV wide, and another zero could have counted. Its energy hasn't been tested against measurement."], "structure": {"cell": {"a": 6.127, "b": 4.494, "c": 8.376, "beta": 110.48}, "sites": [["La", "2e", 0.2255, 0.25, 0.417], ["La", "2e", 0.2339, 0.25, 0.9419], ["Pd", "2e", 0.6432, 0.25, 0.7892], ["Ge", "2e", 0.6706, 0.25, 0.2964]], "relaxed_in": "r²SCAN", "starting_structure": "a calculated one from the Alexandria database"}, "values": {"unscreened_plasma_energy_of_free_electrons_eV": 1.8, "least_unscreened_plasma_energy_over_polarisations_eV": 1.33, "polarisation_of_plasmon_and_onset": "in the direction in which the crystal conducts best", "lowest_plasmon_eV": 11.95, "interband_onset_eV": null, "reflectance_percent": {"450 nm": 45, "550 nm": 48, "633 nm": 49, "650 nm": 49}, "permittivity_at_633_nm": {"ε1": 2.1, "ε2": 17}, "interband_ε2": {"0.5 eV": 46, "0.75 eV": 32, "1 eV": 29, "1.25 eV": 22, "1.5 eV": 20, "2 eV": 17, "3 eV": 9.4, "5 eV": 7.9}, "colour_CIELAB": {"L*": 75, "a*": 0, "b*": 4, "C*": 4}, "sunlight_absorbed_by_an_opaque_piece_percent": 50, "daylight_through_a_10_nm_film_percent": 29, "width_of_hyperbolic_range_eV": 0.0, "absorption_of_a_small_sphere_in_water_um2_per_um3": {"400 to 700 nm": 18, "700 to 1350 nm": 5.8}, "mean_interband_ε2_from_800_to_2500_nm": 28}, "ground_state": {"method": "r²SCAN", "program": "dft", "energy_above_hull_meV_per_atom": 47, "magnetic_order": "none"}, "notes_on_the_results": {"notes": ["The free electrons' plasma energy is 1.80 eV (2.1 at 4° from c, 1.9 along b and 1.3 nearly perpendicular to the bc plane). The plasmon is given for light polarised in the direction in which the crystal conducts best. That polarisation's ε₁ first rises through zero at 0.70 eV, but with an ε₂ of 25 that is too damped to count as a plasmon. The lowest zero that is sharp, or has little loss, is the plasmon at 11.95 eV.", "For light polarised in the direction in which the crystal conducts best, the ε₂ of the transitions between bands is already over 1 at 0.3 eV, the lowest energy that is looked at, so no onset is given. A clear window, in which it stays under 1 just above the plasmon, is looked for only where the plasmon lies under 5 eV.", "At 633 nm, by axis, ε is −1.3 + 20i at 8° from a, 2.6 + 17i along b and 5.1 + 15i nearly perpendicular to the ab plane. Depending on the polarisation, the reflectance runs from 44 to 55%, a contrast of 11 points.", "The absorption of a small sphere of it in water has no strong, clear peak between 0.5 and 5 eV, but rises to 59 μm² per μm³ by 5 eV. The sphere's plasmon needs ε₁ near −3.5 and a small ε₂.", "From 3.71 eV to 4.31 eV, ε₁ is negative for one polarisation and positive for another, and that is the widest of several such stretches. But to count as hyperbolic it has to be larger in size than ε₂ in both, and no such range is 0.05 eV wide. Within that stretch it comes nearest at 4.08 eV, where ε is −1.4 + 9.6i at 7° from c and 1.4 + 10i along b."]}, "run_times": {"this_property": ["r²SCAN single point with independent-particle optics (8 atoms, 270 k-points, 135-point k-mesh for the optics, 173 bands, k·p interpolation between the k-points): 2.5 min on 4 vCPUs (AMD EPYC)."]}}